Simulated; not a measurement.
{"formula": "Ag1.267Cu0.733ZnSnS4", "space_group": "I-42m", "property": "random alloy", "of": {"alloy": "(Ag1-xCux)2ZnSnS4", "x": 0.367}, "method": {"name": "r²SCAN on a special quasirandom cell of 120 atoms, at 0 K and without the entropy of mixing; the gap is HSE06's without spin–orbit coupling, self-consistent on one k-point, plus what a dense mesh adds in the end members, and with degenerate band edges averaged", "program": "The DFT code, and icet 4.0 for the arrangement", "known_error": "In our tests on 80 compounds of Cu or Ag, HSE06 missed the measured gap by 0.35 eV on average, and was usually too narrow; in 15 alloys, mostly of tetrahedral semiconductors, its bowing was 0.2 eV off on average."}, "notes": ["The distances are means over each shared site's 4 nearest atoms."], "structure": {"cell": {"a": 5.487, "c": 11.542}, "sites": [[{"Ag": 0.633, "Cu": 0.367}, "4d", 0, 0.5, 0.25], ["Zn", "2a", 0, 0, 0], ["Sn", "2b", 0, 0, 0.5], ["S", "8i", 0.2437, 0.2437, 0.1215]], "relaxed_in": "r²SCAN", "starting_structure": "one between the relaxed Ag2ZnSnS4 and Cu2ZnSnS4, both begun in the structure of Ag2ZnSnS4, which is a calculated one from the Materials Project"}, "values": {"band_gap_eV": 1.16, "band_gap_with_spin_orbit_eV": null, "gap_type": "direct", "valence_top_at": "Γ", "conduction_bottom_at": "Γ", "bowing_at_this_x_eV": 0.51, "end_members_gaps_in_this_structure_eV": {"Ag2ZnSnS4": 1.34, "Cu2ZnSnS4": 1.16}, "mixing_energy_meV_per_atom": 8.7, "interaction_parameter_eV_per_shared_site": 0.15, "formation_energy_eV_per_atom": -0.504, "density_g_per_cm3": 4.74, "volume_Å3_per_atom": 21.72, "volume_above_vegards_law_percent": -0.2, "mean_nearest_neighbour_distances_Å": {"Ag–S": 2.52, "Cu–S": 2.31}}, "ground_state": {"method": "r²SCAN", "program": "dft", "energy_above_hull_meV_per_atom": 23}, "notes_on_the_results": {"notes": ["The gap with spin–orbit coupling has no value, since an end member's gap in r²SCAN is too narrow for the coupling's change to be told. Taken as it stands, the coupling's change of −0.02 eV would give 1.14 eV.", "Among measured and predicted phases the hull is of Ag2ZnSnS4 (I-4), Cu3SnS4 (I-42m), ZnS (F-43m) and SnS (Pnma), and lies 14 meV per atom below the end members in this structure, from which the mixing energy is taken.", "The structure is the supercell's average, in Ag2ZnSnS4's symmetry, and the atoms lie up to 0.29 Å from its sites. A learned potential took the relaxation's first steps, and DFT finished it.", "The formation energy is relative to fcc Ag, fcc Cu, hcp Zn, grey Sn and orthorhombic S₈."]}, "run_times": {"this_property": ["r²SCAN single point, 4 runs (8 atoms): from 6 s (75 k-points, spin-polarised) to 11 s (200 k-points) on 4 vCPUs, summing to 32 s.", "r²SCAN relaxation (8 atoms, 147 k-points, 5 steps): 6 s on 16 vCPUs (AMD EPYC).", "r²SCAN single point with band energies, 2 runs (8 atoms, 147 k-points): 8 s (bands at 3 k-points) and 16 s (bands at 70 k-points) on 4 vCPUs.", "r²SCAN+SOC single point with band energies (8 atoms, 75 k-points, bands at 7 k-points): 20 s on 4 vCPUs (Intel Xeon 6975P-C).", "The learned potential PET-MAD, first guess at the structure, which DFT may not use (8 atoms): 11 s on 4 vCPUs (AMD EPYC).", "r²SCAN single point, 9 runs (8 atoms): from 7 s (75 k-points, light settings) to 37 s (120 k-points) on 4 vCPUs (Intel Xeon), summing to 2.7 min.", "r²SCAN relaxation, 3 runs (8 atoms): from 10 s (75 k-points, 2 steps) to 17 s (147 k-points, 4 steps) on 4 vCPUs (Intel Xeon), summing to 43 s.", "r²SCAN relaxation (120 atoms, 2×2×2 k-mesh, 4 steps): 2.6 min on 16 vCPUs (Intel Xeon).", "r²SCAN single point with band energies, 5 runs (8 atoms): from 10 s (147 k-points, bands at 3 k-points) to 27 s (147 k-points, bands at 90 k-points) on 4 vCPUs (Intel Xeon), summing to 69 s.", "r²SCAN single point with band energies (120 atoms, 1 k-point, bands at 1 k-point): 27 s on 16 vCPUs (Intel Xeon).", "The learned potential PET-MAD, relaxations of the shaken end members, with the choice of their supercell (120 atoms): 61 s on 4 vCPUs (AMD EPYC).", "HSE06 single point with band energies, 4 runs (8 atoms, bands at 2 k-points): from 18 s to 37 s (both of those: 15 k-points) on 16 vCPUs (Intel Xeon), summing to 1.8 min.", "icet and the learned potential PET-MAD, search for a special quasirandom structure, and its relaxation to start DFT from (120 atoms): 86 s on 4 vCPUs (AMD EPYC).", "r²SCAN+SOC single point with band energies, 2 runs (8 atoms, 15 k-points, bands at 2 k-points): 34 s each on 4 vCPUs (Intel Xeon).", "HSE06 single point with unfolded bands (120 atoms, 1 k-point, bands at 1 k-point): 31 min on 32 vCPUs (Intel Xeon).", "Together these used 19 vCPU-hours.", "Of these, the runs added for a random alloy's supercell (methods run: r²SCAN, a learned potential, HSE06, r²SCAN+SOC) used 18 vCPU-hours.", "A calculation may also rest on runs that weren't added for it.", "Its runs, timed or not, include those on its pure end members."]}}